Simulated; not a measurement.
{"material": "amorphous HfAl₂O₅", "defect": "C in place of Al", "method": "These results are calculated by density functional theory, in the hybrid HSE06 unless a key names another functional. The film is modelled by 6 periodic cells, with no surface, which were chosen from 8 for a low energy and a wide gap. First the learned potential PET-MAD-S 1.6 quenched them from the melt at about 70 K/ps, with springs to keep hot anions from pairing. r²SCAN then aged each by keeping whichever of over 100 local disturbances lowered it, and r²SCAN+rVV10 relaxed it to zero stress. Plain r²SCAN then relaxed its atoms once more. Each site is a random Al atom of a cell. The film only relaxes about the defect, and isn't melted or annealed with it, so an impurity that was there during growth may be bonded otherwise. Our plane-wave PAW DFT code relaxed each charge at fixed volume and spin, first in r²SCAN (500 eV) from distorted starts and from the neighbouring charges' structures, and then in HSE06 (450 eV) from the best of those, at the k-point (¼, ¼, ¼), with Γ too for the band edges. Spin–orbit coupling and zero-point motion are left out. Charged cells have Kumagai and Oba's correction, and vertical levels that of Gake et al., both in our own code, with the film's dielectric constants from perturbation theory in r²SCAN, at Γ in one to three of its cells.", "known_error": "In our tests, mostly on vacancies, H and main-group guests in oxides and nitrides, a site's thermodynamic level in HSE06 moved by 0.05 eV in VASP at the same structures (root mean square), by 0.2 in a cell four times as large, and by 0.2 with 60% more starts, which moved a mean of six sites by 0.1. Most hardly moved, and a few by 1 eV or more. Those starts moved HSE06's vertical levels by 0.4 eV, and formation energies in both HSE06 and r²SCAN by 0.2, apart from two sites in Si₃N₄. Where we compared them, HSE06's gaps of such cells lay from about 1.5 eV under measured ones (SiO₂ and AlN) to about 1 over (Nb₂O₅), so whether a level near an edge is in a real film's gap isn't settled.", "check_against_measurements": "In HSE06, eleven vertical levels in amorphous oxides were 0.9 eV from measured absorption, photoemission and detrapping energies (root mean square), which misses our bar of 0.6, though an absorption also has the attraction that these leave out. The error in a change was 1.2 eV, against 2.1 for predicting none. HSE06's thermodynamic levels in two silicate glasses failed against redox potentials in melts: under 80% of pairs were in order, and changes were worse than predicting none. A melt compensates each charge and these cells don't, and the errors follow the defect's charge, by about 1 eV for each unit.", "definitions": "A level is the Fermi level at which two relaxed charges are equal in energy, whatever barrier lies between them. A vertical level keeps the atoms of its first charge, and has no attraction between electron and hole. Each method's edges are its own highest filled and lowest empty levels of the same cell with nothing added. They can be tail states, and they and the film's own traps can lie on the miscoordinated atoms that a fast quench leaves. U is the level at which a charge gains an electron less that at which it loses one. It is given only at sites where every carrier is on or beside the defect, and the spin on the C changes in both steps with no bond between anions made or broken, so its mean needn't be the difference of the mean levels. A carrier counts as spread if under about half of it lies in a sphere of 15 atoms' volume. So small a cell can't hold a shallow, hydrogen-like state. A state with no unpaired electron is spin-restricted. Each method has its own state of each charge, which is the lowest that it found, except that one with a spread carrier has to be 0.7 eV lower to count, and one with a carrier trapped elsewhere 0.5 eV. Charges that weren't tried can be lower, as the film itself can trap further carriers. A bond is any contact within 0.45 Å of the covalent radii's sum that no third atom bridges at over 80°. Formation energies have the Fermi level at the method's own valence edge, and exchange atoms with graphite and fcc Al. They leave out what the glass itself gained, where undoing the defect shows a gain. If the C held all the change, its formal valence would be the charge plus 3. An atom's spin or share is that in its Voronoi cell.", "charges_tried": ["+1", "0", "−1"], "site": "2 of 6", "place_angstrom": [0.74, 5.28, 6.14], "bonds_of_the_Al_that_was_there_in_r2scan": "O at 1.74, O at 1.75, O at 1.80, O at 1.83, O at 2.02 Å", "the_host_cells_atoms_by_number_of_bonds_in_r2scan": {"Al": {"4": 13, "5": 8, "6": 7}, "Hf": {"6": 6, "7": 7, "8": 1}, "O": {"2": 2, "3": 49, "4": 19}}, "structure_before_relaxing_made_from_the_r2scan_host": {"lattice_angstrom": [[10.732, -0.236, -0.228], [-0.23, 10.615, 0.02], [-0.227, 0.023, 10.949]], "positions_angstrom": {"Al1": [4.7, 9.43, 9.65], "Al2": [2.92, 1.14, 8.83], "Al3": [5.49, 3.4, 0.52], "Al4": [5.31, 6.59, 3.25], "Al5": [2.24, 4.52, 8.93], "Al6": [5.73, 9.26, 7.14], "Al7": [6.22, 8.2, 0.74], "Al8": [2.58, 7.55, 4.81], "Al9": [5.25, 9.54, 4.17], "Al10": [9.05, 7.23, 0.06], "Al11": [7.95, 2.32, 3.15], "Al12": [4.5, 2.11, 3.25], "Al13": [7.86, 7.38, 3.32], "Al14": [5.04, 6.18, 6.59], "Al15": [5.91, 1.43, 9.15], "Al16": [9.43, 2.27, 7.7], "Al17": [-0.6, 1.37, 5.15], "Al18": [4.65, 0.27, 1.13], "Al19": [2.67, 4.89, 3.55], "Al20": [5.08, 3.78, 8.22], "Al21": [10.55, 3.86, 3.59], "Al22": [0.62, 2.43, 10.45], "Al23": [8.09, 4.91, 1.52], "Al24": [1.06, 1.83, 2.57], "Al25": [8.66, 4.99, 9.36], "Al26": [5.43, 4.01, 4.84], "Al27": [6.66, 6.83, 8.88], "Hf28": [8.53, -0.19, 9.1], "Hf29": [0.55, 10.45, 7.16], "Hf30": [2.9, 3.01, 6.3], "Hf31": [6.69, 1.67, 5.87], "Hf32": [3.79, 6.57, 0.07], "Hf33": [2.6, 7.97, 8.03], "Hf34": [10.46, 7.96, 4.89], "Hf35": [9.47, 9.7, 1.72], "Hf36": [1.23, 9.52, 10.48], "Hf37": [2.37, 10.08, 3.18], "Hf38": [0.43, 5.35, 0.76], "Hf39": [8.85, 2.06, 0.38], "Hf40": [9.8, 7.6, 8.19], "Hf41": [8.47, 5.2, 6.17], "O42": [7.37, 1.32, 10.04], "O43": [5.61, 3.12, 9.79], "O44": [8.56, 1.0, 2.12], "O45": [9.34, 3.96, -0.15], "O46": [6.26, 10.12, 8.63], "O47": [1.96, 6.53, 0.77], "O48": [9.52, 6.05, 1.44], "O49": [4.96, 7.33, 1.59], "O50": [9.13, 8.64, 3.42], "O51": [10.24, 9.81, 8.72], "O52": [1.07, 6.51, 4.94], "O53": [5.51, 7.72, 10.0], "O54": [2.69, 1.59, 3.19], "O55": [4.2, 3.96, 3.42], "O56": [10.38, 6.22, 6.79], "O57": [1.9, 4.11, 4.96], "O58": [4.45, 4.78, 0.48], "O59": [4.18, 9.16, 7.9], "O60": [0.35, -0.11, 5.1], "O61": [10.02, 4.21, 5.24], "O62": [8.95, 3.92, 7.9], "O63": [4.89, 0.15, 2.99], "O64": [1.16, 4.1, 10.24], "O65": [5.64, 5.45, 8.22], "O66": [8.44, 1.53, 4.71], "O67": [5.61, 9.82, 0.44], "O68": [3.46, 6.46, 3.61], "O69": [-0.24, 8.7, 0.62], "O70": [7.01, 5.95, 2.56], "O71": [1.09, 4.65, 2.64], "O72": [3.33, 3.12, 8.55], "O73": [2.4, 1.25, 7.08], "O74": [1.44, 8.68, 6.45], "O75": [8.18, 8.29, 9.41], "O76": [8.15, 6.2, 7.97], "O77": [7.16, 3.35, 1.19], "O78": [6.3, 2.51, 3.73], "O79": [7.91, 8.2, 1.21], "O80": [7.03, 3.76, 5.82], "O81": [9.57, 8.8, 6.56], "O82": [0.73, 0.12, 2.37], "O83": [0.29, 2.5, 1.15], "O84": [4.73, 2.02, 1.36], "O85": [9.45, 0.06, -0.01], "O86": [5.92, 10.25, 5.67], "O87": [3.42, 6.95, 6.39], "O88": [2.99, 6.09, 9.05], "O89": [5.65, 2.14, 7.56], "O90": [9.93, 6.18, 9.88], "O91": [-0.16, 1.77, 6.82], "O92": [1.49, 4.33, 7.38], "O93": [4.53, 2.18, 5.2], "O94": [6.24, 8.18, 3.67], "O95": [9.89, 1.83, 9.33], "O96": [4.4, 0.63, 9.7], "O97": [8.98, 3.76, 2.75], "O98": [2.82, 10.04, 1.22], "O99": [1.99, 10.06, 8.61], "O100": [8.11, 1.12, 7.39], "O101": [6.15, 7.59, 7.14], "O102": [7.46, 5.95, 10.43], "O103": [1.76, 1.18, 10.21], "O104": [3.13, 8.56, 10.18], "O105": [1.31, 8.53, 3.74], "O106": [0.9, 7.92, 9.18], "O107": [0.13, 2.37, 3.92], "O108": [3.63, 9.02, 4.52], "O109": [5.69, 5.81, 4.9], "O110": [8.69, 6.62, 4.74], "O111": [4.43, 4.34, 6.48], "C112": [0.74, 5.28, 6.14]}}, "gap_in_hse06_ev": 5.89, "gap_in_r2scan_ev": 4.81, "levels": [{"charges": "+1/0", "above_valence_edge_in_hse06_ev": 4.44, "below_conduction_edge_in_hse06_ev": 1.45, "above_valence_edge_in_r2scan_ev": 3.45}, {"charges": "0/−1", "above_valence_edge_in_hse06_ev": 3.57, "below_conduction_edge_in_hse06_ev": 2.32, "above_valence_edge_in_r2scan_ev": 2.65}, {"charges": "+1/−1", "above_valence_edge_in_hse06_ev": 4.0, "below_conduction_edge_in_hse06_ev": 1.88, "above_valence_edge_in_r2scan_ev": 3.05}], "vertical_levels": [{"from_charge": "0", "to_charge": "+1", "above_valence_edge_in_hse06_ev": 1.87, "below_conduction_edge_in_hse06_ev": 4.01}, {"from_charge": "0", "to_charge": "−1", "above_valence_edge_in_hse06_ev": 5.85, "below_conduction_edge_in_hse06_ev": 0.04}, {"from_charge": "−1", "to_charge": "0", "above_valence_edge_in_hse06_ev": 0.6, "below_conduction_edge_in_hse06_ev": 5.28}], "u_by_charge_in_hse06_ev": {"0": -0.87}, "states_in_hse06": [{"charge": "+1", "unpaired_electrons": 0, "lowest_of_the_charges_tried_at_fermi_levels": "below 4.00 eV", "formation_energy_in_r2scan_ev": 3.98, "correction_included_in_hse06_ev": 0.09, "bonds_of_the_added_C": "O at 1.37, O at 1.37, O at 1.38, O at 1.45 Å", "other_minima": [{"uncorrected_energy_over_this_in_hse06_ev": 0.09, "unpaired_electrons": 0}], "unpaired_electrons_tried_in_either_method": [0], "starts": {"HSE06": 2, "r²SCAN": 7}, "largest_force_ev_per_angstrom": 0.026, "relaxed_positions_of_atoms_that_moved_over_0.15_angstrom": {"Al5": [2.1, 4.67, 8.72], "Al11": [8.06, 2.33, 3.26], "Al13": [7.8, 7.41, 3.55], "Al21": [10.86, 3.86, 3.79], "Al23": [8.17, 4.9, 1.9], "Hf30": [2.98, 2.96, 6.15], "O45": [9.44, 3.91, -0.24], "O52": [1.04, 6.31, 5.29], "O56": [10.46, 6.09, 6.86], "O57": [1.97, 3.85, 4.73], "O61": [10.34, 4.38, 5.46], "O64": [1.11, 4.12, 10.06], "O72": [3.2, 3.28, 8.36], "O77": [7.28, 3.44, 1.27], "O92": [1.44, 4.83, 7.07], "O97": [9.06, 3.85, 3.1], "O105": [1.32, 8.33, 3.8], "C112": [0.54, 5.54, 6.32]}}, {"charge": "0", "unpaired_electrons": 1, "carriers": "on or beside the defect", "formation_energy_in_r2scan_ev": 7.43, "bonds_of_the_added_C": "O at 1.35, O at 1.35, O at 1.36, Hf at 2.83 Å", "atoms_with_most_spin": [{"atom": "C112", "spin": 0.54}, {"atom": "O92", "spin": 0.12, "from_the_added_atom_angstrom": 1.4, "bonds": "C at 1.35, Al at 1.78, Hf at 2.60 Å"}], "other_minima": [{"uncorrected_energy_over_this_in_hse06_ev": 0.95, "unpaired_electrons": 1, "carriers": "some trapped elsewhere in the film"}], "unpaired_electrons_tried_in_either_method": [1], "starts": {"HSE06": 2, "r²SCAN": 18}, "largest_force_ev_per_angstrom": 0.009, "relaxed_positions_of_atoms_that_moved_over_0.15_angstrom": {"Al5": [2.16, 4.64, 8.8], "Al13": [7.83, 7.37, 3.53], "Al21": [10.77, 3.81, 3.83], "Al23": [8.14, 4.89, 1.77], "Hf30": [2.97, 2.97, 6.16], "Hf41": [8.58, 5.05, 6.17], "O52": [1.14, 6.36, 5.4], "O56": [10.49, 6.12, 6.91], "O57": [1.92, 3.84, 4.77], "O61": [9.92, 3.97, 5.34], "O72": [3.2, 3.24, 8.38], "O87": [3.58, 7.03, 6.39], "O92": [1.48, 4.85, 7.17], "O105": [1.32, 8.33, 3.78], "C112": [1.0, 6.03, 6.71]}}, {"charge": "−1", "unpaired_electrons": 0, "carriers": "on or beside the defect", "lowest_of_the_charges_tried_at_fermi_levels": "above 4.00 eV", "formation_energy_in_r2scan_ev": 10.08, "correction_included_in_hse06_ev": 0.14, "bonds_of_the_added_C": "O at 1.28, O at 1.32, Hf at 2.45 Å", "unpaired_electrons_tried_in_either_method": [0, 2], "starts": {"HSE06": 1, "r²SCAN": 28}, "largest_force_ev_per_angstrom": 0.037, "relaxed_positions_of_atoms_that_moved_over_0.15_angstrom": {"Al13": [7.78, 7.39, 3.59], "Al16": [10.28, 2.85, 7.45], "Al21": [10.76, 3.8, 3.98], "Al23": [8.16, 4.91, 1.91], "Hf28": [8.59, -0.03, 8.93], "Hf34": [10.42, 8.12, 4.73], "Hf35": [9.36, 9.73, 1.56], "Hf41": [8.52, 5.04, 6.19], "O42": [7.47, 1.41, 9.93], "O52": [1.01, 6.52, 5.44], "O56": [10.5, 6.07, 6.96], "O61": [9.94, 3.82, 5.57], "O64": [1.27, 4.09, 10.39], "O66": [8.4, 1.38, 4.62], "O71": [1.03, 4.74, 2.77], "O74": [1.62, 8.79, 6.32], "O75": [8.14, 8.4, 9.3], "O77": [7.27, 3.44, 1.27], "O79": [7.89, 8.27, 1.06], "O81": [9.74, 8.68, 6.54], "O85": [9.59, 0.2, -0.11], "O87": [3.59, 7.03, 6.35], "O91": [-0.12, 1.61, 6.74], "O92": [1.2, 3.83, 7.64], "O95": [10.1, 1.94, 9.07], "O97": [9.03, 3.81, 3.06], "O100": [8.1, 0.89, 7.22], "O102": [7.48, 6.02, 10.31], "O105": [1.31, 8.35, 3.71], "C112": [0.95, 6.5, 6.75]}}]}